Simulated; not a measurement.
{"formula": "CsKSiSe3", "space_group": "C2/m", "property": "spin–orbit splittings at the band edges", "method": {"name": "r²SCAN with spin–orbit coupling", "program": "dft", "known_error": "In our tests on 11 semiconductors with no atom heavier than tellurium, r²SCAN's split-off energies were typically 5% under the measured ones (in Carrier and Wei, arXiv:cond-mat/0403409), while its gaps are usually too narrow, and its spin splittings have had only one test against measurement (Sakano et al., arXiv:1205.3005)."}, "notes": ["The bands, and so the gap, were made self-consistent with spin–orbit coupling, with no atom moved.", "The crystal has an inversion, which with time reversal keeps every level twofold, so no band's spins are split.", "Coordinates of k are in the reciprocal axes of the conventional cell.", "The remaining notes are on the crystal's structure and ground state.", "The gap in r²SCAN+rVV10 is typically 20 to 30% too narrow, by our tests."], "structure": {"cell": {"a": 13.843, "b": 7.129, "c": 10.082, "beta": 127.14}, "sites": [["Cs", "4i", 0.1995, 0, 0.8207], ["K", "4i", 0.4168, 0, 0.6369], ["Si", "4i", 0.1226, 0, 0.1876], ["Se", "4g", 0, 0.2423, 0], ["Se", "4i", 0.1201, 0, 0.405], ["Se", "4i", 0.3051, 0, 0.2464]], "relaxed_in": "r²SCAN+rVV10", "starting_structure": "a calculated one from the Open Quantum Materials Database"}, "values": {"r²SCAN_gap_without_the_coupling_eV": 2.41, "r²SCAN_gap_with_the_coupling_eV": 2.4, "valence_top_at": "Γ", "conduction_bottom_at": "zone-boundary point k = (1, 0, −0.5)", "valence_spin_splitting_meV": 0, "valence_spin_splitting_coefficient_α_eV_Å": 0, "conduction_spin_splitting_meV": 0, "conduction_spin_splitting_coefficient_α_eV_Å": 0}, "ground_state": {"method": "r²SCAN+rVV10", "program": "dft", "energy_above_hull_meV_per_atom": 1, "magnetic_order": "none"}, "notes_on_the_results": {"notes": ["Without the coupling, neither edge is a threefold level that lies clear of the other bands, so no split-off energy is given.", "The remaining notes are on the crystal's structure and ground state.", "The crystal's relaxation began in space group P-1 with 12 atoms in the primitive cell, and ended within 0.03 Å of the higher symmetry of space group C2/m."]}, "run_times": {"this_property": ["r²SCAN single point (12 atoms, 36 k-points): 7 s on 4 vCPUs (AMD EPYC).", "r²SCAN single point (12 atoms, 120 k-points): 13 s on 16 vCPUs (Intel Xeon).", "r²SCAN single point with band energies, 2 runs (12 atoms, 36 k-points): 5 s (bands at 30 k-points) and 9 s (bands at 120 k-points) on 16 vCPUs (AMD EPYC).", "r²SCAN single point with band energies (12 atoms, 36 k-points, bands at 15 k-points): 9 s on 4 vCPUs (AMD EPYC).", "r²SCAN+SOC single point with band energies (12 atoms, 36 k-points, with a search for the band edges over many further k-points): 22 s on 16 vCPUs (Intel Xeon).", "Together these used 14 vCPU-minutes."]}}